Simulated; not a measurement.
{"formula": "C3H5Cl3MnN2", "space_group": "C2/c", "property": "lattice thermal conductivity", "of": {"temperature_K": 300}, "method": {"name": "the phonons' Boltzmann equation with three-phonon, four-phonon and isotope scattering but none by spins, and wave-like tunnelling between branches, on forces from r²SCAN+rVV10", "program": "The DFT code, phono3py 4.13 and FourPhonon 1.3, with our own scripts for the force constants", "known_error": "In our tests near 300 K, some in PBEsol, crystals that were too anharmonic for this method or had imaginary modes came out at 0.3 to 4 times the measured value."}, "notes": ["An element's sites are numbered in the order in which the structure lists them.", "Wavevectors q are in the reciprocal axes of the conventional cell.", "The remaining notes are on the crystal's structure and ground state.", "Without a U, the gap in r²SCAN+rVV10 of a compound with moments on an open d shell can be several times too narrow.", "r²SCAN+rVV10 can choose the wrong magnetic order, or give one to a crystal that really has none."], "caution": "Some of these results are doubtful; see the notes after them.", "structure": {"cell": {"a": 22.297, "b": 3.705, "c": 20.699, "beta": 121.42}, "sites": [["Mn", "8f", 0.2063, 0.0356, 0.2965], ["C", "8f", 0.0155, 0.3941, 0.4281], ["C", "8f", 0.0835, 0.3112, 0.4858], ["C", "8f", 0.1271, 0.434, 0.461], ["N", "8f", 0.0193, 0.4424, 0.8728], ["N", "8f", 0.0866, 0.4186, 0.8928], ["H", "8f", 0.0201, 0.3345, 0.6781], ["H", "8f", 0.0353, 0.3485, 0.0787], ["H", "8f", 0.1005, 0.1796, 0.539], ["H", "8f", 0.0988, 0.3033, 0.8555], ["H", "8f", 0.1833, 0.4254, 0.4871], ["Cl", "8f", 0.0852, 0.0253, 0.2661], ["Cl", "8f", 0.1745, 0.4677, 0.6934], ["Cl", "8f", 0.2418, 0.4629, 0.8903]], "relaxed_in": "r²SCAN+rVV10", "starting_structure": "a measured one from the Crystallography Open Database"}, "values": {"conductivity_W_per_m_K": null}, "ground_state": {"method": "r²SCAN+rVV10", "program": "dft", "energy_above_hull_meV_per_atom": 192, "magnetic_order": "antiferromagnetic"}, "notes_on_the_results": {"notes": ["The conductivity isn't settled, since the calculation gives its phonons a mean width of 34.0% of their frequencies, counting none as over 100%, which is too wide for the method, whose limit is 8%. That width may be the method's error, since the crystal has stiff bonds, with phonons up to 3283 cm⁻¹, and where such bonds swing, as in a molecular ion, this method can overstate four-phonon scattering. Without four-phonon scattering, whose calculated rates are unsure once they are so high, the mean width would be 5.4%. The fitted force constants give no imaginary phonon.", "The mesh of phonons is too coarse for it. Much of the heat would pass by tunnelling between modes, which this method overestimates in a crystal of weakly bound layers, chains or molecules. The solution itself came to 1.46 W/(m K), as a mean over directions. That and the figures below may be far off, and count as no values. In our tests, crystals that were too anharmonic mostly came out at 0.4 to 0.9 times their measured conductivities, but CuI at 4 times. The force constants were fitted to the forces in 36 randomly displaced supercells, with Born charges found by perturbation theory with PBEsol+U, on the crystal as relaxed in that, with a U of 3.9 eV on Mn.", "By direction, the solution came to 2.39 W/(m K) along a, 0.63 along b and 1.40 along c, and its principal values are 0.63, 1.30 and 2.45. The lowest lies along b. The lowest isn't settled, since much of it is tunnelling between modes, which this method overestimates across weakly bound layers or chains. The middle principal value, 1.30, may be too high, since 96% of it is tunnelling between modes, which this method overestimates across weakly bound chains or molecules.", "The forces are those of the antiferromagnetic state that was calculated, at 0 K. Its spins then have less symmetry than the crystal, so the fit averages the force constants over their domains, and misses the harmonic forces by 0.5%. Heat that the spins carry is left out, and so is their scattering of phonons. That scattering would lower the lattice's part, above all where the spins are disordered. In our test at 300 K, MnF₂, MnO and MnTe, and NiO and Fe₂O₃ with a U, came out at 0.7 to 1.4 times their measured conductivities, but Cr₂O₃ at 3.4 times.", "The heat capacity is 1.60 MJ/(m³ K). In displacements as large as classical thermal motion's, the cubic forces are 13% of the harmonic ones. The strongest bonds set that figure, which says little of a loosely held atom. Over all the modes, most of which carry little heat, the phonons' widths are on average 34.0% of their frequencies, and would be 5.4% without four-phonon scattering. Four-phonon collisions make 53% of the scattering of those that carry the heat.", "Half of the heat is carried by phonons below 42 cm⁻¹, and nine tenths below 247, in a spectrum that reaches 3283 and whose widest gap runs from 1593 to 3081. Half is carried by free paths of over 0.79 nm, in modes that hold 1.8% of the heat capacity. Half is carried by phonons that are faster than 1.6 km/s, and half by those that live longer than 0.53 ps. These medians follow whichever modes still carry the heat, so more scattering can raise them.", "By frequency, in steps of 50 cm⁻¹ from zero, the shares of the heat are 55, 12, 7, 8, 9 and 8%, with 1% above 300. By branch, counted from the lowest at each wavevector, the first 6 carry 12, 20, 10, 5, 7 and 2%, and the other 162 together 45%.", "These are the 8 modes with the largest shares of the heat on this mesh of 90 wavevectors, each with its number of equivalent wavevectors, its frequency, speed and lifetime, and their joint share: branch 2 at q = (0, 1/5, 1/3), ×4, 35 cm⁻¹, 1.9 km/s, 1.4 ps, 3.5%; branch 1 at q = (1/3, 0, −1/3), ×2, 10 cm⁻¹, 2.3 km/s, 4.9 ps, 3.1%; branch 2 at q = (1/3, 1/5, 0), ×4, 36 cm⁻¹, 1.9 km/s, 1.1 ps, 3.0%; branch 2 at q = (1/3, 0, 0), ×2, 13 cm⁻¹, 2.3 km/s, 4.8 ps, 3.0%; branch 2 at q = (0, 1/5, 0), ×2, 33 cm⁻¹, 1.6 km/s, 2.4 ps, 2.6%; branch 3 at q = (1/3, 0, 0), ×2, 20 cm⁻¹, 2.6 km/s, 3.4 ps, 2.6%; branch 3 at q = (1/3, 0, −1/3), ×2, 21 cm⁻¹, 3.0 km/s, 2.4 ps, 2.5%; branch 1 at q = (0, 1/5, 1/3), ×4, 34 cm⁻¹, 1.6 km/s, 1.2 ps, 2.2%. The modes nearest Γ also stand for the longer waves that the mesh misses, so their shares, and those of the lowest frequencies, depend on the mesh. The four-phonon rates are sampled at random, so the lifetime and share of a mode that is scattered mostly that way can be far off.", "It would be 18% higher without four-phonon scattering, the same with one isotope of each element, and the same by relaxation times. Tunnelling between modes gives 93% of it, or 1.4 W/(m K), which is left out of the shares of the heat above. In grains of 100 nm, whose walls scatter every phonon, it is 1.46 W/(m K), or 100% as much. That includes 1.4 W/(m K) of tunnelling, which was calculated again with the walls' scattering added to the modes' widths. Of the heat in those grains, tunnelling aside, half is carried below 43 cm⁻¹ and nine tenths below 247, and the lowest three branches carry 41%. Tunnelling isn't calculated again for the mean values without four-phonon scattering and with one isotope of each element, but is held at 1.4 W/(m K).", "By the fitted force constants, the lowest optical mode at Γ is 23 cm⁻¹, moving the atoms mostly along a, with 55% of its kinetic energy on Cl (19% on Cl1 and 19% on Cl2) and 28% on Mn; and the lowest mode of the waves that double the cell, at q = (0, 0, 1/2), is 12 cm⁻¹, with 47% of its kinetic energy on Cl (16% on Cl2 and 16% on Cl1), 25% on Mn, 14% on C and 12% on N. Under 40 cm⁻¹ the fit can be off by tens of cm⁻¹, and can hide a weak instability. A mode can be low because its atoms are heavy, so these shares needn't show which atom is held most loosely.", "At 300 K its phonons are strongly damped. Heat then also shifts their frequencies, which is left out, and can change the value by a third or more. The widths and the four-phonon share may be too high, and the conductivity too low, since the crystal has stiff bonds, with phonons up to 3283 cm⁻¹, and where such bonds swing, as in a molecular ion, this method can overstate four-phonon scattering. Hydrogen's zero-point motion is large, and its effect on the force constants is left out. In our test, r²SCAN gave LiH 1.5 times its measured conductivity, and NaH 3 times a pressed pellet's.", "In its harmonic spectrum, by frozen waves, a mode at Γ or on the zone's boundary is too soft, beside the calculation's noise, to be sure of its frequency or that it's real."]}, "run_times": {"this_property": ["Drawing of randomly displaced supercells: 34 s on 4 vCPUs (AMD EPYC).", "r²SCAN+rVV10 single point, 40 runs (spin-polarised): from 26 s (336 atoms, 1 k-point) to 3.0 min (560 atoms, 1 k-point) on 16 vCPUs, summing to 62 min.", "PBEsol+U single point (112 atoms, 6 k-points, spin-polarised): 25 s on 16 vCPUs (Intel Xeon).", "PBEsol+U relaxation, 2 runs (112 atoms, spin-polarised): 45 s (6 k-points, 9 steps) and 1.8 min (30 k-points, 2 steps) on 16 vCPUs (Intel Xeon).", "PBEsol+U single point with band energies, 3 runs (112 atoms, 30 k-points, spin-polarised): from 1.7 min (bands at 60 k-points) to 2.8 min (bands at 55 k-points) on 16 vCPUs, summing to 6.7 min.", "PBEsol+U DFPT permittivity and Born charges with their ground state (112 atoms, 6 k-points, further k-points of its own for the field's response, spin-polarised): 3.0 min on 16 vCPUs (Intel Xeon).", "phono3py and FourPhonon, phonon Boltzmann transport with three-phonon scattering and randomly sampled four-phonon processes, after a fit of force constants to given forces (56 atoms, 90 three-phonon q-points): 38 min on 32 vCPUs (Intel Xeon).", "Together these used 41 vCPU-hours."]}}